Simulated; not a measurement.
{"formula": "Y4TeS2", "space_group": "R-3m", "property": "Bader charges", "method": {"name": "r²SCAN+rVV10, with Bader's analysis of the density", "program": "our DFT code", "known_error": "In our tests on over 100 crystals, our DFT code's and VASP's mean charges of an element differed by 0.01 e in the median, and by about 0.3 e at most, in perchlorates, where our DFT code's match a calculation with all the electrons."}, "notes": ["Sites are numbered by element in the order of the structure's list, and are given only where an element's atoms differ by 0.05 e or more.", "A Bader charge is not an oxidation state: in a salt it's usually smaller, and in an alloy it also counts how the atoms share the space.", "Our own script averages the atoms' charges, and gives any maximum of the density on a bond between two like atoms of a non-metal or metalloid to those atoms.", "Electrons between the atoms, as in an electride, count as an atom's unless the density has a maximum there.", "The values leave out spin–orbit coupling."], "caution": "The crystal's structure or ground state is in some doubt; see the notes after the results.", "values": {"mean_charges_e": {"Y": 1.28, "Te": -1.42, "S": -1.84}, "charges_of_unlike_sites_e": {"Y1": 0.87, "Y2": 1.68}, "mean_basin_volumes_Å3": {"Y": 21.3, "Te": 37.4, "S": 27.6}}, "structure": {"cell": {"a": 3.963, "c": 39.224}, "sites": [["Y", "6c", 0, 0, 0.1294], ["Y", "6c", 0, 0, 0.2803], ["Te", "3a", 0, 0, 0], ["S", "6c", 0, 0, 0.4234]], "relaxed_in": "r²SCAN+rVV10", "starting_structure": "a calculated one from the Alexandria database"}, "ground_state": {"method": "r²SCAN+rVV10", "program": "our DFT code", "energy_above_hull_meV_per_atom": 39, "magnetic_order": "ferromagnetic", "kind_of_order_is_decided_in_this_method": false}, "notes_on_the_results": {"notes": ["The remaining notes are on the crystal's structure and ground state.", "The magnetic order is undecided, since the lowest states are too close to rank with confidence. DFT often gives a metal weak moments that the real one lacks, so this one's may not be real."]}, "run_times": {"this_property": ["Our DFT code, r²SCAN+rVV10 single point with Bader charges (7 atoms, 675 k-points, spin-polarised): 24 s on 16 vCPUs (AMD EPYC)."]}}